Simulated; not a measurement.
{"formula": "WO2(TeO3)", "space_group": "Cc", "property": "infrared spectrum", "method": {"name": "r²SCAN, from the harmonic vibrations at Γ and the Born charges", "program": "dft", "known_error": "In our tests of r²SCAN on 200 measured infrared and Raman lines of 41 crystals, half of the frequencies were within 1.6% and nine in ten within 7%, soft ones worst, but no intensity was compared with a measurement."}, "notes": ["By symmetry, the optical modes are 19A′ + 20A″, seen in both Raman and infrared spectra.", "Only a few kinds of bond are examined in naming a mode's motion, so it may also stretch others.", "The lines are at their harmonic, transverse frequencies. Stability away from Γ wasn't calculated. Intensities are areas, averaged over directions and for a mole of the formula as it's written. A relative one has the largest as 100. Brackets give the direction of the field that is absorbed. Only the main shares of the kinetic energy are given.", "The values leave out spin–orbit coupling.", "The remaining notes are on the crystal's structure and ground state.", "The gap in r²SCAN is typically 20 to 30% too narrow, by our tests."], "structure": {"cell": {"a": 8.432, "b": 6.628, "c": 7.568, "beta": 110.94}, "sites": [["W", "4a", 0, 0.0067, 0], ["Te", "4a", 0.0165, 0.4672, 0.7432], ["O", "4a", 0.0249, 0.2836, 0.5506], ["O", "4a", 0.2176, 0.0424, 0.0532], ["O", "4a", 0.2494, 0.446, 0.8841], ["O", "4a", 0.4468, 0.2216, 0.3912], ["O", "4a", 0.4859, 0.4298, 0.7228]], "relaxed_in": "r²SCAN", "starting_structure": "a calculated one from the Alexandria database"}, "values": {"infrared_active_lines": 39, "strongest_line_cm-1": 618, "its_intensity_km_per_mol": 2461, "total_intensity_km_per_mol": 11634, "highest_polar_longitudinal_frequency_cm-1": 997, "lines": [{"frequency_cm-1": 57, "symmetry": "A″ (∥ b)", "relative_intensity": 0, "raman_active": true, "kinetic_energy": "O 90%"}, {"frequency_cm-1": 87, "symmetry": "A′ (⊥ b)", "relative_intensity": 0, "raman_active": true, "kinetic_energy": "W 60%, Te 24%, O 16%"}, {"frequency_cm-1": 107, "symmetry": "A″ (∥ b)", "relative_intensity": 0, "raman_active": true, "kinetic_energy": "W 45%, Te 33%, O 21%"}, {"frequency_cm-1": 109, "symmetry": "A′ (⊥ b)", "relative_intensity": 3, "raman_active": true, "kinetic_energy": "O 54%, Te 45%"}, {"frequency_cm-1": 115, "symmetry": "A″ (∥ b)", "relative_intensity": 0, "raman_active": true, "kinetic_energy": "O 73%, Te 24%"}, {"frequency_cm-1": 152, "symmetry": "A′ (⊥ b)", "relative_intensity": 0, "raman_active": true, "kinetic_energy": "O 49%, Te 26%, W 26%"}, {"frequency_cm-1": 158, "symmetry": "A″ (∥ b)", "relative_intensity": 3, "raman_active": true, "kinetic_energy": "W 35%, O 34%, Te 31%"}, {"frequency_cm-1": 177, "symmetry": "A″ (∥ b)", "relative_intensity": 0, "raman_active": true, "kinetic_energy": "O 42%, Te 37%, W 21%"}, {"frequency_cm-1": 178, "symmetry": "A′ (⊥ b)", "relative_intensity": 7, "raman_active": true, "kinetic_energy": "Te 42%, W 36%, O 22%"}, {"frequency_cm-1": 192, "symmetry": "A″ (∥ b)", "relative_intensity": 5, "raman_active": true, "kinetic_energy": "Te 46%, O 36%, W 19%"}, {"frequency_cm-1": 205, "symmetry": "A″ (∥ b)", "relative_intensity": 3, "raman_active": true, "kinetic_energy": "O 84%"}, {"frequency_cm-1": 213, "symmetry": "A′ (⊥ b)", "relative_intensity": 2, "raman_active": true, "kinetic_energy": "O 77%"}, {"frequency_cm-1": 216, "symmetry": "A′ (⊥ b)", "relative_intensity": 8, "raman_active": true, "kinetic_energy": "O 78%, Te 17%"}, {"frequency_cm-1": 239, "symmetry": "A″ (∥ b)", "relative_intensity": 12, "raman_active": true, "kinetic_energy": "O 56%, W 35%"}, {"frequency_cm-1": 240, "symmetry": "A′ (⊥ b)", "relative_intensity": 6, "raman_active": true, "kinetic_energy": "O 67%, W 22%"}, {"frequency_cm-1": 266, "symmetry": "A′ (⊥ b)", "relative_intensity": 10, "raman_active": true, "kinetic_energy": "O 85%"}, {"frequency_cm-1": 272, "symmetry": "A″ (∥ b)", "relative_intensity": 9, "raman_active": true, "kinetic_energy": "O 51%, Te 30%, W 18%"}, {"frequency_cm-1": 300, "symmetry": "A′ (⊥ b)", "relative_intensity": 4, "raman_active": true, "kinetic_energy": "O 82%, Te 16%"}, {"frequency_cm-1": 312, "symmetry": "A′ (⊥ b)", "relative_intensity": 27, "raman_active": true, "kinetic_energy": "O 89%"}, {"frequency_cm-1": 317, "symmetry": "A″ (∥ b)", "relative_intensity": 8, "raman_active": true, "kinetic_energy": "O 74%, W 18%"}, {"frequency_cm-1": 341, "symmetry": "A′ (⊥ b)", "relative_intensity": 12, "raman_active": true, "kinetic_energy": "O 84%"}, {"frequency_cm-1": 345, "symmetry": "A″ (∥ b)", "relative_intensity": 12, "raman_active": true, "kinetic_energy": "O 71%"}, {"frequency_cm-1": 355, "symmetry": "A′ (⊥ b)", "relative_intensity": 4, "raman_active": true, "kinetic_energy": "O 84%"}, {"frequency_cm-1": 367, "symmetry": "A″ (∥ b)", "relative_intensity": 0, "raman_active": true, "kinetic_energy": "O 85%"}, {"frequency_cm-1": 394, "symmetry": "A″ (∥ b)", "relative_intensity": 0, "raman_active": true, "kinetic_energy": "O 98%"}, {"frequency_cm-1": 404, "symmetry": "A′ (⊥ b)", "relative_intensity": 4, "raman_active": true, "kinetic_energy": "O 96%"}, {"frequency_cm-1": 421, "symmetry": "A″ (∥ b)", "relative_intensity": 0, "raman_active": true, "kinetic_energy": "O 96%"}, {"frequency_cm-1": 439, "symmetry": "A″ (∥ b)", "relative_intensity": 0, "raman_active": true, "kinetic_energy": "O 96%"}, {"frequency_cm-1": 450, "symmetry": "A′ (⊥ b)", "relative_intensity": 2, "raman_active": true, "kinetic_energy": "O 99%"}, {"frequency_cm-1": 579, "symmetry": "A′ (⊥ b)", "relative_intensity": 58, "raman_active": true, "kinetic_energy": "O 95%", "motion": "stretches W–O"}, {"frequency_cm-1": 618, "symmetry": "A′ (⊥ b)", "relative_intensity": 100, "raman_active": true, "kinetic_energy": "O 97%", "motion": "stretches W–O"}, {"frequency_cm-1": 629, "symmetry": "A″ (∥ b)", "relative_intensity": 44, "raman_active": true, "kinetic_energy": "O 95%", "motion": "stretches W–O"}, {"frequency_cm-1": 667, "symmetry": "A″ (∥ b)", "relative_intensity": 14, "raman_active": true, "kinetic_energy": "O 95%", "motion": "stretches W–O"}, {"frequency_cm-1": 721, "symmetry": "A′ (⊥ b)", "relative_intensity": 58, "raman_active": true, "kinetic_energy": "O 96%", "motion": "stretches W–O"}, {"frequency_cm-1": 754, "symmetry": "A′ (⊥ b)", "relative_intensity": 41, "raman_active": true, "kinetic_energy": "O 94%", "motion": "stretches W–O"}, {"frequency_cm-1": 788, "symmetry": "A″ (∥ b)", "relative_intensity": 7, "raman_active": true, "kinetic_energy": "O 94%", "motion": "stretches W–O"}, {"frequency_cm-1": 851, "symmetry": "A″ (∥ b)", "relative_intensity": 1, "raman_active": true, "kinetic_energy": "O 92%", "motion": "stretches W–O"}, {"frequency_cm-1": 939, "symmetry": "A′ (⊥ b)", "relative_intensity": 3, "raman_active": true, "kinetic_energy": "O 97%", "motion": "stretches W–O"}, {"frequency_cm-1": 997, "symmetry": "A″ (∥ b)", "relative_intensity": 0, "raman_active": true, "kinetic_energy": "O 97%", "motion": "stretches W–O"}]}, "ground_state": {"method": "r²SCAN", "program": "dft", "energy_above_hull_meV_per_atom": 47, "magnetic_order": "none"}, "notes_on_the_results": {"notes": ["The Born charges, as means over directions and each element's atoms, are 7.81 for W, 5.16 for Te and −2.59 for O. A line's dipole needn't follow from the mean Born charges, since their principal values run from 4.20 to 6.70 for Te and from −6.33 to −0.84 for O."]}, "run_times": {"this_property": ["r²SCAN DFPT Γ-point phonons, permittivity and Born charges with their ground state (14 atoms, 75 k-points, further k-points of its own for the field's response): 71 s on 16 vCPUs (Intel Xeon)."]}}